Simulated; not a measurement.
{"formula": "Ca4LaO(BO3)3", "space_group": "Cm", "property": "point defect", "of": {"defect": "Mg on La's site"}, "method": {"name": "r²SCAN supercell at one k-point, searched from several starting structures in PBEsol, corrected for its size, and set against HSE06's band edges", "program": "VASP 6.6.1, with our DFT code for the band edges and the permittivity, and pydefect 0.10.1 for the correction", "known_error": "Twenty-four acceptors' levels were 0.26 eV from measured ones on average, and mostly too deep, and localised holes were up to 0.8 eV too deep; formation energies were 0.5 eV off for Schottky and Frenkel pairs, nearly all in halides, and a like calculation of neutral oxygen vacancies was 0.8 eV off."}, "notes": ["Charges from +3 to −1 were calculated, in a supercell of 72 atoms whose images lie 9.8 Å apart. There, at one mean-value k-point, away from Γ, VASP relaxed 20 defect structures with PBEsol, and then, with r²SCAN, the best at each charge that the defect held. A relaxation stops, often at its first step in the second functional, once it is predicted to gain under 4 meV more in the first or 8 meV in the second, and that gain is counted. One that runs out of steps may have up to 50 meV left. The size correction (after Kumagai and Oba) uses a static permittivity of 8.8 to 14.7 by axis.", "The remaining notes are on the crystal's structure and ground state.", "The gap in r²SCAN is typically 20 to 30% too narrow, by our tests."], "caution": "Some of these results are doubtful; see the notes after them.", "structure": {"cell": {"a": 8.147, "b": 16.047, "c": 3.628, "beta": 101.4}, "sites": [["Ca", "4b", 0, 0.1144, 0], ["Ca", "4b", 0.1287, 0.3186, 0.3381], ["La", "2a", 0.3532, 0, 0.6652], ["B", "2a", 0.7412, 0, 0.3764], ["B", "4b", 0.3128, 0.1958, 0.7578], ["O", "2a", 0.1734, 0, 0.0818], ["O", "2a", 0.5683, 0, 0.279], ["O", "4b", 0.1601, 0.1687, 0.5588], ["O", "4b", 0.322, 0.2707, 0.9453], ["O", "4b", 0.326, 0.4252, 0.4247], ["O", "4b", 0.4554, 0.1485, 0.7631]], "relaxed_in": "r²SCAN", "starting_structure": "a measured one from the Crystallography Open Database"}, "values": {"host_band_gap_eV": 6.06, "stable_charges": null, "transition_levels": [{"charges": "+2/+1", "above_valence_band_eV": null, "below_conduction_band_eV": null}, {"charges": "+1/0", "above_valence_band_eV": null, "below_conduction_band_eV": null}, {"charges": "0/-1", "above_valence_band_eV": 1.46, "below_conduction_band_eV": 4.6, "kind": "hole localised at the defect"}], "formation_energy_with_fermi_level_at_valence_band_top_eV": {"+2": 2.03, "+1": null, "0": 2.09, "-1": 3.55}, "formation_energy_with_fermi_level_in_mid_gap_eV": 0.52, "growth_for_these_energies": {"favours_the_defect": "most", "chemical_potentials_from_elements_at_0_K_eV": {"Mg": -4.85, "La": -7.56}, "in_equilibrium_with": ["O₂ gas at 1000 K and 1 bar", "solid Ca₃(BO₃)₂ from the Materials Project", "solid La₂₆O₂₇(BO₃)₈ from the Materials Project", "solid Ca₃La₃(BO₃)₅ from the Materials Project", "solid MgO from the Materials Project"]}, "unpaired_electrons": {"+2": 1, "+1": 0, "0": 1, "-1": 0}, "capture_of_a_carrier": {"charge_before": 0, "captures": "electron", "zero_phonon_line_eV": 4.6, "relaxation_energy_eV": 1.44, "mean_phonon_energy_meV": 78, "huang_rhys_factor": 18.5, "classical_barrier_to_nonradiative_capture_eV": 1.72, "emission_peak_if_radiative_eV": 3.15, "emission_width_at_300_K_eV": 0.83}}, "ground_state": {"method": "r²SCAN", "program": "our DFT code", "energy_above_hull_meV_per_atom": 1, "magnetic_order": "none"}, "notes_on_the_results": {"notes": ["Aligned by the mean electrostatic potential, HSE06's valence-band top lies 0.78 eV below r²SCAN's, and its conduction-band bottom 0.33 eV above r²SCAN's, whose gap is 4.95 eV with the supercell's settings. Unless it is said below, a deep level stays put while those edges move, so its depth changes by that edge's shift.", "The charges' crossing (+2/−1) lies 0.51 eV above the valence-band top. At the level (0/−1) the hole is localised on a single O (one with 1 B, 2 Ca, 1 La and 1 Mg neighbours). Its energy is taken from the orbital that it empties, in the distorted cell with that orbital filled, since r²SCAN would spread it out, and moves with the valence-band top from r²SCAN to HSE06.", "At a charge of −1, it has 6 O at 2.13 to 2.43 Å, where La had 6 O at 2.30 to 2.55 Å. At a charge of +2, with one unpaired electron and 85% of the atoms' spin on two O, it has 5 O at 1.96 to 2.27 Å, where La had 6 O at 2.30 to 2.55 Å (of which 1 O is now 3.11 Å away), and lies 0.5 Å off the site, and one O atom has moved 2.3 Å off its site, and two O have formed a bond of 1.34 Å. At a charge of 0 the defect has the localised hole. 71% of its orbital is on one O, with 21% in all on two more O nearby. The first O's bond to B, of 1.38 Å, lengthens by 0.01 Å, its bond to Mg, of 2.16 Å, lengthens by 0.03 Å, its bond to La, of 2.54 Å, lengthens by 0.28 Å, and its 2 bonds to Ca, of 2.90 to 2.93 Å, lengthen by between 0.19 and 0.23 Å.", "These energies put the crystal 1 meV per atom above its competing phases of other formulas, which is within the functional's error, so it is taken as level with them, which narrows the chemical potentials' range or fixes them.", "At a charge of 0 the defect can capture an electron from the conduction-band bottom, which frees 4.60 eV. The atoms then move, by 3.3 amu^½ Å in mass-weighted distance, and give 1.44 eV to phonons, so the emission peaks at 3.15 eV. Of that relaxation, 0.45 eV is the correction for the cell's size, mostly for the ions' polarisation beyond it. The motion and its forces are only those within the cell. By the forces that set off that motion, the phonons' mean energy is 78 meV, and so the Huang–Rhys factor is 19. That makes the band 0.79 eV wide at half its height in the cold, and 0.83 eV at 300 K. The two states' parabolas cross 1.7 eV up, which is the classical barrier to capture without light. Any error in HSE06's gap passes into these energies. Stiff modes rule the phonons' mean energy, so the Huang–Rhys factor is a lower bound. The electron is taken from its band's edge, though by this method it first traps itself in this crystal, by 0.71 eV, which would lower the zero-phonon line by as much. In our tests in GaN, this method's emission peaks were 0.15 to 0.9 eV too low.", "Much of the conduction-band bottom lies on La, whose 4f levels r²SCAN misplaces, so the defect's levels are less sure than usual.", "The closed shell at a charge of +1 came out unstable beside a stable open one, from whose structure it wasn't started. So a lower form or spin of it may have been missed, and its energy and levels aren't settled. By this method a hole also traps itself in the perfect crystal, by 0.88 eV, so no more than the rest of its depth binds it to the defect.", "These numbers aren't settled, and are only for information. The charges that came out stable are +2, 0 and −1. With the Fermi level at the valence-band top, the formation energy came out at 2.68 eV at a charge of +1. Counted from the valence-band top, the runs put the level (+2/0) at 0.03 eV.", "O₂ is taken as no richer than at 1000 K and 1 bar, and all else is at 0 K. With the Fermi level less than 2.51 eV below the conduction-band bottom its energy is below zero, so it would form until it had pushed the Fermi level back.", "Its structure at a charge of +1 isn't described here, and may differ by bonds that are broken or made. Only the nearest neighbours are listed, so longer bonds may be left out. HSE06 often makes so wide a gap too narrow, by a few tenths of an eV or, in the widest, by over 2 eV, so levels may lie further from one edge or both than is given, and one just inside the true gap may be missed. The edges' error also passes into the formation energies of charged states, and of those with a shallow or localised carrier."]}, "run_times": {"this_property": ["Our DFT code, r²SCAN single point (18 atoms, 48 k-points): 15 s on 4 vCPUs (AMD EPYC).", "Our DFT code, HSE06 single point (18 atoms, 24 k-points): 41 s on 16 vCPUs (AMD EPYC).", "Our DFT code, r²SCAN single point with band energies (18 atoms, 81 k-points, bands at 4 k-points): 18 s on 4 vCPUs (AMD EPYC).", "Our DFT code, r²SCAN DFPT Γ-point phonons, permittivity and Born charges with their ground state (18 atoms, 48 k-points, further k-points of its own for the field's response): 48 s on 16 vCPUs (AMD EPYC).", "pydefect, finite-size charge corrections, 32 runs: 2 to 4 s each on 4 vCPUs, summing to 94 s.", "Its runs, timed or not, include those on the perfect crystal, and any on an element, but not those behind its hull of competing phases."]}}